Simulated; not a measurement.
{"formula": "Na4MnO4", "space_group": "P-1", "property": "electric field gradients and quadrupole couplings", "method": {"name": "r²SCAN+U (U = 1.7 eV on Mn)", "program": "dft", "known_error": "In our tests on 74 crystals, none a known magnet or with a U, 83 quadrupole couplings lay typically 10% from the measured ones, but small ones can be far off, and in four salts with nearly degenerate d orbitals Fe's Mössbauer splittings were mostly 1.6 to 3 times too large."}, "notes": ["The gradients are for atoms at rest. Vzz is the tensor's principal value of largest size. A coupling is the size of eQVzz/h, for the isotope's tabulated quadrupole moment Q (Stone, IAEA, INDC(NDS)-0833, 2021). A site's number counts its element's sites in the structure's order.", "The gradients are those of the magnetic state, whose order, uneven filling of the orbitals or slight distortion can give a site a gradient or an asymmetry that the structure's symmetry forbids. Where it makes a site's atoms differ, the largest is given. An NQR line leaves out the hyperfine field of that order, which would split it.", "The remaining notes are on the crystal's structure and ground state.", "In our tests on oxides, the gap in r²SCAN with a U missed measured ones by 0.5 eV on average, and was about as often too wide as too narrow.", "r²SCAN+U can choose the wrong magnetic order, or give one to a crystal that really has none."], "caution": "Some of these results are doubtful; see the notes after them.", "values": {"sites": {"Na1": {"Vzz_1e21_V_per_m2": 1.39, "asymmetry": 0.31, "Vzz_axis": "towards a neighbouring O", "isotope": "23Na", "quadrupole_coupling_size_MHz": 3.5, "highest_NQR_line_MHz": 1.78}, "Na2": {"Vzz_1e21_V_per_m2": 1.48, "asymmetry": 0.88, "Vzz_axis": "at 72° to its shortest bond (to O)", "isotope": "23Na", "quadrupole_coupling_size_MHz": 3.72, "highest_NQR_line_MHz": 2.08}, "Na3": {"Vzz_1e21_V_per_m2": 0.87, "asymmetry": 0.83, "Vzz_axis": "at 63° to its shortest bond (to O)", "isotope": "23Na", "quadrupole_coupling_size_MHz": 2.19, "highest_NQR_line_MHz": 1.21}, "Na4": {"Vzz_1e21_V_per_m2": 1.8, "asymmetry": 0.71, "Vzz_axis": "at 78° to its shortest bond (to O)", "isotope": "23Na", "quadrupole_coupling_size_MHz": 4.53, "highest_NQR_line_MHz": 2.45}, "Mn": {"Vzz_1e21_V_per_m2": 5.07, "asymmetry": 0.95, "isotope": "55Mn", "quadrupole_coupling_size_MHz": 40.4, "highest_NQR_line_MHz": 10.8}, "O1": {"Vzz_1e21_V_per_m2": 5.74, "asymmetry": 0.62, "isotope": "17O", "quadrupole_coupling_size_MHz": 3.55, "highest_NQR_line_MHz": 1.0}, "O2": {"Vzz_1e21_V_per_m2": -3.51, "asymmetry": 0.38, "isotope": "17O", "quadrupole_coupling_size_MHz": 2.17, "highest_NQR_line_MHz": 0.635}, "O3": {"Vzz_1e21_V_per_m2": 8.5, "asymmetry": 0.36, "isotope": "17O", "quadrupole_coupling_size_MHz": 5.26, "highest_NQR_line_MHz": 1.54}, "O4": {"Vzz_1e21_V_per_m2": 6.99, "asymmetry": 0.35, "isotope": "17O", "quadrupole_coupling_size_MHz": 4.32, "highest_NQR_line_MHz": 1.27}}}, "structure": {"cell": {"a": 5.562, "b": 5.796, "c": 8.515, "alpha": 88.03, "beta": 70.96, "gamma": 67.78}, "sites": [["Na", "2i", 0.0501, 0.2251, 0.4342], ["Na", "2i", 0.2129, 0.2511, 0.024], ["Na", "2i", 0.2506, 0.734, 0.1722], ["Na", "2i", 0.4316, 0.2674, 0.6137], ["Mn", "2i", 0.3951, 0.7833, 0.7544], ["O", "2i", 0.1931, 0.9912, 0.6435], ["O", "2i", 0.2545, 0.6089, 0.9114], ["O", "2i", 0.3247, 0.4708, 0.3819], ["O", "2i", 0.4485, 0.0207, 0.1989]], "relaxed_in": "r²SCAN+U (U = 1.7 eV on Mn)", "starting_structure": "a calculated one from the Materials Project"}, "ground_state": {"method": "r²SCAN+U", "program": "dft", "energy_above_hull_meV_per_atom": 27, "magnetic_order": "ferromagnetic", "kind_of_order_is_decided_in_this_method": false}, "notes_on_the_results": {"notes": ["Where the asymmetry is near 1, Vzz's sign and axis say little.", "The remaining notes are on the crystal's structure and ground state.", "The magnetic order is undecided, since the lowest states are too close to rank with confidence.", "The gap depends on the order: in r²SCAN+U and on the same k-points, another state, with opposed spins and no net moment, has a gap that is 0.20 eV wider.", "The electrons with a U may settle in several states, and this is the lowest that a search found in this cell."]}, "run_times": {"this_property": ["r²SCAN+U single point with electric field gradients (18 atoms, 192 k-points, spin-polarised): 1.8 min on 16 vCPUs (Intel Xeon)."]}}